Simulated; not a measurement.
{"formula": "Sr2GaSbSe5", "space_group": "Cmc2_1", "property": "relaxed structure and formation energy", "method": {"name": "r²SCAN+rVV10", "program": "dft"}, "notes": ["The values with spin–orbit coupling rest on a further run, with no atom moved. All the others leave it out.", "The hull is built from a list of measured and predicted phases of these elements, in the same method. Most of those were relaxed by a learned potential and then loosely by DFT, which in a few left the potential's cell as it was.", "A label such as Sr1 counts that element's sites, in the structure's order.", "Our list of phases has no other structure of this formula, so none was compared.", "Without spin–orbit coupling, a narrow gap in r²SCAN+rVV10 of a compound of Sb, Te, Hg or Tl can be too wide as well as too narrow."], "structure": {"cell": {"a": 4.092, "b": 18.335, "c": 12.836}, "sites": [["Sr", "4a", 0, 0.1137, 0], ["Sr", "4a", 0, 0.1254, 0.3597], ["Ga", "4a", 0, 0.4445, 0.2582], ["Sb", "4a", 0, 0.2075, 0.655], ["Se", "4a", 0, 0.0323, 0.6548], ["Se", "4a", 0, 0.2863, 0.0054], ["Se", "4a", 0, 0.3176, 0.3183], ["Se", "4a", 0, 0.3506, 0.6782], ["Se", "4a", 0, 0.4943, 0.9204]], "relaxed_in": "r²SCAN+rVV10", "before_relaxation": {"source": "a calculated one from the Alexandria database", "space_group": "Cmc2_1", "cell": {"a": 4.139, "b": 18.727, "c": 12.904}, "sites": [["Sr", "4a", 0, 0.1132, 0], ["Sr", "4a", 0, 0.1245, 0.3627], ["Ga", "4a", 0, 0.4412, 0.2502], ["Sb", "4a", 0, 0.2101, 0.6548], ["Se", "4a", 0, 0.0396, 0.6432], ["Se", "4a", 0, 0.2837, 0.0036], ["Se", "4a", 0, 0.3166, 0.3161], ["Se", "4a", 0, 0.353, 0.679], ["Se", "4a", 0, 0.4965, 0.9127]]}}, "values": {"formation_energy_eV_per_atom": -1.353, "energy_above_hull_meV_per_atom": 9, "cohesive_energy_eV_per_atom": 3.93, "band_gap_eV": 0.96, "gap_is_direct": false, "least_direct_gap_eV": 1.4, "density_g_per_cm3": 5.25, "volume_Å3_per_atom": 26.75, "magnetic_order": "none", "formation_energy_with_spin_orbit_eV_per_atom": -1.349, "band_gap_with_spin_orbit_eV": 0.94, "least_direct_gap_with_spin_orbit_eV": 1.36, "dimensions_of_bonding": 3, "is_polar": true, "nearest_neighbours_Å": {"Ga–Se": 2.37, "Sb–Se": 2.64, "Sr–Se": 3.1}, "neighbours": {"Sr1": "8 Se at 3.14 to 3.35 Å", "Sr2": "8 Se at 3.10 to 3.91 Å [1 more Se at 4.15 Å]", "Ga": "4 Se (1 at 2.37, 1 at 2.45 and 2 at 2.48 Å) [GaSe₄ tetrahedron, angles 100 to 113°]", "Sb": "6 Se at 2.64 to 3.21 Å [SbSe₆ octahedron, uneven bonds, angles 81 to 94°]", "Se1": "2 Ga at 2.48 Å (111° apart), 1 Sb at 3.21 Å and 2 Sr at 3.33 and 3.91 Å", "Se2": "2 Sb at 2.81 Å (94° apart) and 3 Sr (1 at 3.17 and 2 at 3.21 Å)", "Se3": "1 Ga at 2.45 Å, 2 Sb at 2.96 Å and 3 Sr (2 at 3.35 and 1 at 3.56 Å)", "Se4": "1 Sb at 2.64 Å and 4 Sr (2 at 3.13 and 2 at 3.14 Å)", "Se5": "1 Ga at 2.37 Å and 4 Sr (2 at 3.10 and 2 at 3.17 Å)"}, "shortest_distances_of_other_pairs_Å": {"Ga–Sb": 3.7, "Sr–Ga": 3.87}, "lowest_mixture_of_other_formulas": [{"formula": "Sr3Sb4Se9", "space_group": "Pna2_1", "share_of_atoms": 0.444, "formation_energy_eV_per_atom": -1.088, "structure_is_by_analogy": true}, {"formula": "SrGa2Se4", "space_group": "Fddd", "share_of_atoms": 0.389, "formation_energy_eV_per_atom": -1.235, "structure_is_from": "OQMD"}, {"formula": "SrSe", "space_group": "Fm-3m", "share_of_atoms": 0.167, "formation_energy_eV_per_atom": -2.388, "structure_is_from": "the Materials Project"}], "energy_above_that_mixture_meV_per_atom": 9}, "notes_on_the_results": {"notes": ["DFT reaches this structure both by itself and after a learned potential has taken the relaxation's first steps. No distortion of lower symmetry was looked for, except any that an order of spins or orbitals brings, so the crystal may be unstable against one.", "Through its 8 Se, Sr1 shares faces with 3 Sr, edges with 3 Sr, 2 Ga and 3 Sb, and corners with 4 Sr, 2 Ga and 3 Sb. Through its 8 Se, Sr2 shares faces with 3 Sr, edges with 3 Sr, 2 Ga and 3 Sb, and corners with 4 Sr, 1 Ga and 3 Sb. Through its 4 Se, Ga shares edges with 4 Sr and 2 Sb, and corners with 3 Sr and 2 Ga (Ga–Se–Ga 111°). Through its 6 Se, Sb shares edges with 6 Sr, 2 Ga and 2 Sb, and corners with 6 Sr.", "The formation energy is relative to fcc Sr (ferromagnetic in r²SCAN+rVV10, unlike the real metal; the moments lower that metal by about 8 meV per Sr atom), α-Ga, rhombohedral Sb and trigonal Se.", "No moments survive from a start with parallel spins.", "The band gap is indirect, from a point near k = (0.23, 1, 0) to Γ. The least direct gap lies at Γ. Here k is in the reciprocal axes of the conventional cell."], "on_the_method": {"known_error": "On compounds with a large volume per atom in our tests, it missed measured formation enthalpies by 0.06 eV per atom and volumes by 1.7% on average. Its competing phases and elements may have used any of our builds. Put on one zero, their energies agreed within 0.13 meV per atom in nine of ten, but about one magnetic run in fifty ended in another state."}}, "run_times": {"relaxation_and_ground_state": ["The learned potential PET-MAD, first guess at the structure, which DFT may not use (18 atoms): 14 s on 4 vCPUs (AMD EPYC).", "r²SCAN+rVV10 single point, 3 runs (18 atoms): from 25 s (24 k-points) to 48 s (20 k-points, spin-polarised) on 4 vCPUs (AMD EPYC), summing to 2.0 min.", "r²SCAN+rVV10 single point (18 atoms, 80 k-points): 20 s on 16 vCPUs (AMD EPYC).", "r²SCAN+rVV10 relaxation, 3 runs (18 atoms): from 18 s (81 k-points, 2 steps) to 22 s (20 k-points, 7 steps) on 16 vCPUs (AMD EPYC), summing to 60 s.", "r²SCAN+rVV10 single point with band energies, 2 runs (18 atoms, 80 k-points): 24 s (bands at 11 k-points) and 36 s (bands at 69 k-points) on 16 vCPUs (AMD EPYC).", "r²SCAN+rVV10+SOC single point with band energies (18 atoms, 24 k-points, bands at 12 k-points): 41 s on 16 vCPUs (AMD EPYC).", "Together these used 57 vCPU-minutes."]}}